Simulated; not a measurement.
{"formula": "BiGaTeO6", "space_group": "P312", "property": "point defect", "of": {"defect": "interstitial H"}, "method": {"name": "r²SCAN supercell at one k-point, searched from several starting structures in PBEsol, corrected for its size, and set against HSE06's band edges", "program": "VASP 6.6.1, with our DFT code for the band edges and the permittivity, and pydefect 0.10.1 for the correction", "known_error": "This sort of defect wasn't checked systematically, but donors' levels deeper than 0.1 eV were 0.4 eV from measured ones on average, and anion vacancies' 0.6 eV; formation energies were 0.5 eV off for Schottky and Frenkel pairs, nearly all in halides, and a like calculation of neutral oxygen vacancies was 0.8 eV off."}, "notes": ["Charges from +1 to −1 were calculated, in a supercell of 72 atoms whose images lie 10.0 Å apart. There, at one mean-value k-point, away from Γ, VASP relaxed ten defect structures with PBEsol, and then, with r²SCAN, the best at each charge that the defect held. A relaxation stops, often at its first step in the second functional, once it is predicted to gain under 4 meV more in the first or 8 meV in the second, and that gain is counted. One that runs out of steps may have up to 50 meV left. The size correction (after Kumagai and Oba) uses a static permittivity of 22 to 29 by axis.", "Only its likeliest places were calculated, so a lower one may have been missed. Only the nearest neighbours are listed, so longer bonds may be left out. In such a compound of Bi, HSE06's gap may be too wide as well as too narrow, and the levels' depths err with it. The edges' error also passes into the formation energies of charged states, and of those with a shallow or localised carrier.", "The remaining notes are on the crystal's structure and ground state.", "With spin–orbit coupling a gap in r²SCAN is usually too narrow, so it needn't be nearer the real one than the gap without."], "structure": {"cell": {"a": 5.163, "c": 5.01}, "sites": [["Bi", "1a", 0, 0, 0], ["Ga", "1d", "1/3", "2/3", 0.5], ["Te", "1f", "2/3", "1/3", 0.5], ["O", "6l", 0.3741, 0.0073, 0.2854]], "relaxed_in": "r²SCAN", "starting_structure": "a calculated one from the Open Quantum Materials Database"}, "values": {"host_band_gap_eV": 3.58, "stable_charges": [1, -1], "transition_levels": [{"charges": "+1/-1", "above_valence_band_eV": 2.44, "below_conduction_band_eV": 1.14}], "formation_energy_with_fermi_level_at_valence_band_top_eV": {"+1": -1.12, "0": 1.66, "-1": 3.77}, "formation_energy_with_fermi_level_in_mid_gap_eV": 0.68, "growth_for_these_energies": {"favours_the_defect": "most", "chemical_potentials_from_elements_at_0_K_eV": {"H": -0.93}, "in_equilibrium_with": ["solid Bi₂O(TeO₃)₂ from the Materials Project", "solid Ga(OH)₃ from the Materials Project", "solid GaO(OH) from the Materials Project"]}, "capture_of_a_carrier": {"charge_before": -1, "captures": "hole", "zero_phonon_line_eV": 2.12, "relaxation_energy_eV": 1.34, "mean_phonon_energy_meV": 46, "huang_rhys_factor": 29.3, "classical_barrier_to_nonradiative_capture_eV": 0.11, "emission_peak_if_radiative_eV": 0.77, "emission_width_at_300_K_eV": 0.69}}, "ground_state": {"method": "r²SCAN", "program": "our DFT code", "energy_above_hull_meV_per_atom": 0, "magnetic_order": "none"}, "notes_on_the_results": {"notes": ["Aligned by the mean electrostatic potential, HSE06's valence-band top lies 0.50 eV below r²SCAN's, and its conduction-band bottom 0.27 eV above r²SCAN's, whose gap is 2.81 eV with the supercell's settings. These values leave out spin–orbit coupling, which narrows the ground state's gap by 0.53 eV. Unless it is said below, a deep level stays put while those edges move, so its depth changes by that edge's shift.", "The level (+1/−1) takes more than one electron at once (negative U), and there the charge 0 lies 0.33 eV higher.", "At a charge of +1, it has 1 O at 1.03 Å. At a charge of −1, it has 1 O at 0.98 Å, and one O atom has moved 0.9 Å towards it.", "From H₂ gas at 1000 K and 1 bar, whatever else that would form, H⁺ costs −1.33 eV with the Fermi level at the valence-band top.", "At a charge of −1 the defect can capture a hole from the valence-band top, which frees 2.12 eV. The atoms then move, by 4.8 amu^½ Å in mass-weighted distance, and give 1.34 eV to phonons, so the emission peaks at 0.77 eV. Of that relaxation, 0.27 eV is the correction for the cell's size, mostly for the ions' polarisation beyond it. The motion and its forces are only those within the cell. By the forces that set off that motion, the phonons' mean energy is 46 meV, and so the Huang–Rhys factor is 29. That makes the band 0.59 eV wide at half its height in the cold, and 0.69 eV at 300 K. The two states' parabolas cross 0.11 eV up, which is the classical barrier to capture without light. Any error in HSE06's gap passes into these energies. This capture is at the level (0/−1), 2.12 eV above the valence-band top and 1.47 eV below the conduction-band bottom. That isn't among the levels above, since the state at a charge of 0 misses being stable by 0.33 eV where it comes nearest. In that state, with one unpaired electron and 88% of the atoms' spin on one Te and five O, it has 1 O at 1.01 Å. Stiff modes rule the phonons' mean energy, so the Huang–Rhys factor is a lower bound. In our tests in GaN, this method's emission peaks were 0.15 to 0.9 eV too low.", "H is bonded at −1 as it is at +1, so it isn't a hydride there, and the two electrons are on the host.", "H₂ and O₂ are taken as no richer than at 1000 K and 1 bar, and all else is at 0 K. Steam and hydrogen's other gaseous compounds are counted only as solids at 0 K, so in a crystal that hydrogen reduces easily the true formation energy is higher. With the Fermi level less than 1.12 eV above the valence-band top its energy is below zero, so it would form until it had pushed the Fermi level back.", "The remaining notes are on the crystal's structure and ground state.", "Without spin–orbit coupling, a wide gap in r²SCAN of an oxide of Bi is typically within about 10% of the measured edge of absorption."]}, "run_times": {"this_property": ["Our DFT code, r²SCAN single point (9 atoms, 96 k-points): 7 s on 4 vCPUs (AMD EPYC).", "Our DFT code, HSE06 single point with band energies (9 atoms, 96 k-points, bands at 3 k-points): 39 s on 16 vCPUs (AMD EPYC).", "Our DFT code, r²SCAN single point with band energies (9 atoms, 6×6×6 k-mesh, bands at 4 k-points): 10 s on 4 vCPUs (AMD EPYC).", "Our DFT code, r²SCAN DFPT Γ-point phonons, permittivity and Born charges with their ground state (9 atoms, 96 k-points, further k-points of its own for the field's response): 17 s on 16 vCPUs (AMD EPYC).", "pydefect, finite-size charge corrections, 11 runs: 2 to 3 s each on 4 vCPUs, summing to 28 s.", "Its runs, timed or not, include those on the perfect crystal, and any on an element, but not those behind its hull of competing phases."]}}